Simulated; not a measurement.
{"formula": "Ba(XeF2)5(AsF6)2", "space_group": "Fmmm", "property": "elastic stiffness", "method": {"name": "r²SCAN, from the stresses under strains of about 1% with the atoms relaxed, at 0 K", "program": "dft", "known_error": "In our tests of r²SCAN on semiconductors and insulators without moments, the bulk modulus was typically 6% from the measured one (167 crystals), and the shear modulus 4%, mostly too high (57)."}, "notes": ["The constants are the independent ones, in Voigt's notation, with x along a and y in the plane of a and b.", "The first three moduli are a polycrystal's, as Hill's means of Reuss's and Voigt's bounds, and they give the sound speeds and the Debye temperature. The hydrostatic bulk modulus is a single crystal's, in the limit of zero pressure. The minimum conductivity is Cahill's estimate of what vibrations alone would carry in the same solid fully disordered, at high temperature, and isn't the crystal's.", "An elastically stable crystal can still have unstable vibrations.", "The values leave out spin–orbit coupling.", "The remaining notes are on the crystal's structure and ground state.", "The gap of a halide in r²SCAN is typically 25 to 35% too narrow, by our tests."], "structure": {"cell": {"a": 11.845, "b": 13.784, "c": 13.551}, "sites": [["Ba", "4a", 0, 0, 0], ["As", "8d", 0.25, 0, 0.25], ["Xe", "4b", 0, 0, 0.5], ["Xe", "8c", 0, 0.25, 0.25], ["Xe", "8e", 0.25, 0.25, 0], ["F", "8h", 0, 0.3543, 0], ["F", "16m", 0, 0.1772, 0.1209], ["F", "16n", 0.1295, 0, 0.1749], ["F", "16o", 0.189, 0.1139, 0], ["F", "32p", 0.1889, 0.0892, 0.3228]], "relaxed_in": "r²SCAN", "starting_structure": "a measured one from the Crystallography Open Database"}, "values": {"bulk_modulus_GPa": 18.1, "shear_modulus_GPa": 5.7, "young_modulus_GPa": 15.5, "poisson_ratio": 0.36, "elastically_stable": true, "elastic_constants_GPa": {"C11": 19.5, "C12": 15.3, "C13": 13.9, "C22": 27.8, "C23": 12.4, "C33": 36.6, "C44": 7.2, "C55": 8.3, "C66": 2.7}, "density_g_per_cm3": 4.09, "hydrostatic_bulk_modulus_GPa": 17.6, "bulk_modulus_bounds_GPa": [17.6, 18.6], "shear_modulus_bounds_GPa": [5.0, 6.5], "universal_anisotropy_index": 1.5, "bulk_over_shear_modulus": 3.16, "young_moduli_along_x_y_z_GPa": [9.5, 15.7, 26.6], "linear_compressibilities_along_x_y_z_per_TPa": [34.2, 12.7, 10.0], "longitudinal_sound_speed_km_per_s": 2.51, "transverse_sound_speed_km_per_s": 1.18, "mean_sound_speed_km_per_s": 1.33, "debye_temperature_K": 150, "minimum_lattice_thermal_conductivity_W_per_m_K": 0.39}, "ground_state": {"method": "r²SCAN", "program": "dft", "energy_above_hull_meV_per_atom": 0, "magnetic_order": "none"}, "run_times": {"this_property": ["r²SCAN relaxation in a fixed cell for the elastic constants, 7 runs (30 atoms, 45 k-points): from 11 s (1 step) to 52 s (7 steps) on 16 vCPUs (AMD EPYC), summing to 3.6 min."]}}